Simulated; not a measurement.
{"formula": "K2SnI2Cl2", "space_group": "C2/m", "property": "orbital make-up of the electronic states", "method": {"name": "r²SCAN+rVV10, with Löwdin's projections of the states", "program": "our DFT code", "known_error": "In our tests on 61 crystals, our DFT code and VASP agreed within 0.05 eV on a centre and 1 point on a share nine times in ten, but another choice of orbitals often changes a share by 10 to 60% of itself, and typically moves a centre by 0.1 eV, or by 0.3 for an early metal's d and 0.7 for a metal's p."}, "notes": ["Our DFT code projects the states on free atoms' orbitals, made orthogonal by Löwdin's method, and our own script averages over energy, so counts and shares are approximate.", "A shell's centre is the mean energy of the middle 80% of its filled states, over all its element's atoms, and its marks are the means around their 10% and 90% points. Its count includes its share of the bonds, so a formally empty shell has one too.", "Energies are from the valence-band top, and states are counted down to −17 eV. A shell may have gaps between its marks, so its centre is a mean and needn't be a level. Weight in a distant band can pull a mark far out, and the centre too.", "The shares of the highest filled and the lowest empty state are means over any states that are degenerate with them. Those within 0.3 eV can differ, since a flatter band nearby can outweigh that state.", "The rest of the states lies in shells that aren't named, such as most elements' outer s, or in no orbital, as between the atoms. Most metals' empty p shells aren't projected on, so their neighbours' counts and shares take in part of that weight.", "These states are calculated without spin–orbit coupling, which would split I 5p and Sn 5p.", "The remaining notes are on the crystal's structure and ground state.", "The gap of a halide in r²SCAN+rVV10 is typically 25 to 35% too narrow, by our tests."], "values": {"filled_shells": {"K 3p": {"electrons_per_atom": 6.0, "centre_eV": -13.12, "lower_mark_eV": -13.2, "upper_mark_eV": -13.0}, "Sn 5s": {"electrons_per_atom": 2.0, "centre_eV": -5.06, "lower_mark_eV": -7.4, "upper_mark_eV": -0.3}, "Sn 5p": {"electrons_per_atom": 1.5, "centre_eV": null, "lower_mark_eV": null, "upper_mark_eV": -2.3}, "I 5p": {"electrons_per_atom": 5.4, "centre_eV": -1.99, "lower_mark_eV": -3.4, "upper_mark_eV": -1.0}, "Cl 3p": {"electrons_per_atom": 5.7, "centre_eV": -2.45, "lower_mark_eV": -3.6, "upper_mark_eV": -1.6}}, "shares_within_0.3_eV_of_the_valence_band_top_percent": {"I 5p": 55, "Sn 5s": 26, "Cl 3p": 16, "Sn 5p": 1, "the rest": 2}, "shares_within_0.3_eV_of_the_conduction_band_bottom_percent": {"Sn 5p": 67, "I 5p": 10, "Cl 3p": 3, "the rest": 20}, "shares_of_the_highest_filled_state_percent": {"I 5p": 58, "Sn 5s": 26, "Cl 3p": 15, "the rest": 2}, "shares_of_the_lowest_empty_state_percent": {"Sn 5p": 68, "I 5p": 7, "Cl 3p": 3, "the rest": 22}}, "structure": {"cell": {"a": 15.892, "b": 4.513, "c": 8.426, "beta": 120.88}, "sites": [["K", "4i", 0.1596, 0, 0.6033], ["Sn", "2a", 0, 0, 0], ["I", "4i", 0.4623, 0, 0.229], ["Cl", "4i", 0.1951, 0, 0.2734]], "relaxed_in": "r²SCAN+rVV10", "starting_structure": "a calculated one from the Alexandria database"}, "ground_state": {"method": "r²SCAN+rVV10", "program": "our DFT code", "energy_above_hull_meV_per_atom": 45, "magnetic_order": "none"}, "notes_on_the_results": {"notes": ["Part of Sn 5p lies far down, among the s bands, which pull its lower mark down to −13.1 eV, and can pull its centre too, which comes out at −4.15 eV, so neither is given as a value.", "The highest energy at which K 3p holds most of the states is −12.97 eV, and the next band begins 0.55 eV above that."]}, "run_times": {"this_property": ["Our DFT code, r²SCAN+rVV10 single point with density of states (7 atoms, 6×6×6 k-mesh, 13×13×13 k-mesh for the density of states): 65 s on 16 vCPUs (Intel Xeon)."]}}